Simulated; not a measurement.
{"formula": "Bi4ZnO9", "space_group": "P2/c", "property": "electric field gradients and quadrupole couplings", "method": {"name": "r²SCAN", "program": "dft", "known_error": "In our tests on 74 crystals, 83 quadrupole couplings of various elements lay typically 10% from the measured ones, and within 25% four times in five, though small ones can be far off."}, "notes": ["The gradients are for atoms at rest. Vzz is the tensor's principal value of largest size. A coupling is the size of eQVzz/h, for the isotope's tabulated quadrupole moment Q (Stone, IAEA, INDC(NDS)-0833, 2021, and for Bi arXiv:2503.19488). A site's number counts its element's sites in the structure's order. The gradients are calculated with harder PAW data than usual, which can change the gradients at elements other than Bi by about a tenth.", "Spin–orbit coupling is left out, which can move the gradients at and beside Bi. In our tests it moved some heavy elements' by next to nothing, and Bi's in Bi₂Se₃ by over half.", "The remaining notes are on the crystal's structure and ground state.", "The gap of an oxide of Zn, Cd, In or tetravalent Sn in r²SCAN is often half the real one."], "caution": "Some of these results are doubtful; see the notes after them.", "structure": {"cell": {"a": 8.088, "b": 5.689, "c": 11.117, "beta": 127.99}, "sites": [["Bi", "4g", 0.205, 0.1853, 0.0628], ["Bi", "4g", 0.3697, 0.2836, 0.8487], ["Zn", "2e", 0, 0.21, 0.25], ["O", "2f", 0.5, 0.0514, 0.25], ["O", "4g", 0.1211, 0.1455, 0.6118], ["O", "4g", 0.1686, 0.3783, 0.2039], ["O", "4g", 0.2404, 0.0011, 0.4133], ["O", "4g", 0.3099, 0.4538, 0.9993]], "relaxed_in": "r²SCAN", "starting_structure": "a calculated one from the Materials Project"}, "values": {"sites": {"Bi1": {"Vzz_1e21_V_per_m2": 16.1, "asymmetry": 0.99, "isotope": "209Bi", "quadrupole_coupling_size_MHz": 164, "highest_NQR_line_MHz": 25.1}, "Bi2": {"Vzz_1e21_V_per_m2": 25.0, "asymmetry": 0.91, "Vzz_axis": "at 83° to its shortest bond (to O)", "isotope": "209Bi", "quadrupole_coupling_size_MHz": 256, "highest_NQR_line_MHz": 39.6}, "Zn": {"Vzz_1e21_V_per_m2": -5.46, "asymmetry": 0.22, "isotope": "67Zn", "quadrupole_coupling_size_MHz": 16.1, "highest_NQR_line_MHz": 4.79}, "O1": {"Vzz_1e21_V_per_m2": 9.98, "asymmetry": 0.71, "isotope": "17O", "quadrupole_coupling_size_MHz": 6.18, "highest_NQR_line_MHz": 1.71}, "O2": {"Vzz_1e21_V_per_m2": -10.1, "asymmetry": 0.51, "isotope": "17O", "quadrupole_coupling_size_MHz": 6.28, "highest_NQR_line_MHz": 1.8}, "O3": {"Vzz_1e21_V_per_m2": 11.9, "asymmetry": 0.99, "isotope": "17O", "quadrupole_coupling_size_MHz": 7.34, "highest_NQR_line_MHz": 1.95}, "O4": {"Vzz_1e21_V_per_m2": -7.07, "asymmetry": 0.97, "isotope": "17O", "quadrupole_coupling_size_MHz": 4.38, "highest_NQR_line_MHz": 1.16}, "O5": {"Vzz_1e21_V_per_m2": 10.5, "asymmetry": 0.46, "isotope": "17O", "quadrupole_coupling_size_MHz": 6.49, "highest_NQR_line_MHz": 1.87}}}, "ground_state": {"method": "r²SCAN", "program": "dft", "energy_above_hull_meV_per_atom": 64, "magnetic_order": "none"}, "notes_on_the_results": {"notes": ["By Löwdin's projections, Bi1's p orbital along the axis of Vzz holds 0.56 electrons, and the two across it 0.57 each on average; Bi2's p orbital along the axis of Vzz holds 0.51 electrons, and the two across it 0.54 each on average. These counts move charge from anions to cations, so they compare only between sites with like neighbours, and to about 0.03 electron. In our tests an imbalance of under 0.2 electron followed the gradient poorly.", "Where the asymmetry is near 1, Vzz's sign and axis say little.", "The remaining notes are on the crystal's structure and ground state.", "The crystal's relaxation moved far from the starting structure."]}, "run_times": {"this_property": ["r²SCAN single point with electric field gradients (28 atoms, 100 k-points, 800 eV cutoff): 38 s on 16 vCPUs (AMD EPYC).", "r²SCAN single point (28 atoms, 100 k-points): 20 s on 16 vCPUs (AMD EPYC).", "Together these used 15 vCPU-minutes."]}}